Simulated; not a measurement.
{"formula": "NpOSe", "space_group": "P4/nmm", "property": "magnetic ground state among collinear orders", "method": {"name": "r²SCAN", "program": "dft", "known_error": "On compounds of Ce, Yb and the actinides in our tests, it told rightly whether a magnet has a net moment or is an antiferromagnet in 29 of 41, and gave moments to 30 of 43 that have no magnetic order."}, "notes": ["The moments are spins alone, and a site's is that within a sphere whose radius is about 0.4 of its atom's shortest bond.", "The values with spin–orbit coupling rest on a further run, with no atom moved and the spins started along c. All the others leave it out.", "The polarisation is averaged over about 0.1 eV.", "A partly filled 5f shell has several states in r²SCAN, and a calculation can end in one that is up to 0.1 eV per atom above the lowest, with another gap and another ranking of the magnetic orders.", "The moments on neptunium are the spins alone, without the orbital moment, which opposes the spin and is usually as large or larger. The real moments on neptunium, and their order, may be quite different, or they may vanish.", "Without a U, r²SCAN can turn an insulating oxide or halide with moments into a metal.", "r²SCAN can give a metal moments that are too large, or that the real one lacks, and can choose the wrong order."], "caution": "Some of these results are doubtful; see the notes after them.", "structure": {"origin_choice": 2, "cell": {"a": 3.887, "c": 7.033}, "sites": [["Np", "2c", 0.25, 0.25, 0.1836], ["O", "2a", 0.75, 0.25, 0], ["Se", "2c", 0.25, 0.25, 0.6341]], "relaxed_in": "r²SCAN", "starting_structure": "a measured one from the Crystallography Open Database"}, "values": {"magnetic_order": "ferromagnetic", "kind_of_order_is_decided_in_this_method": false, "net_moment_μB_per_formula_unit": 3.0, "magnetisation_T": 0.66, "site_moments_μB": {"Np": 2.74, "O": -0.05, "Se": -0.13}, "spin_polarisation_at_fermi_level_percent": 92, "with_spin_orbit": {"sizes_of_spin_moments_μB": {"Np": 2.61}, "net_spin_moment_μB_per_formula_unit": 2.88}, "without_it_on_the_same_k_points": {"sizes_of_spin_moments_μB": {"Np": 2.74}, "net_spin_moment_μB_per_formula_unit": 3.0}, "list_of_orders_from_another_structure_or_filling": [{"order": "parallel spins", "energy_meV_per_magnetic_atom": 0}, {"order": "spins opposed in none of the Np–Np pairs at 3.77 Å, none at 3.88 Å and all at 5.23 Å", "energy_meV_per_magnetic_atom": 3.1}, {"order": "spins opposed in all of the Np–Np pairs at 3.77 Å, none at 3.88 Å and all at 5.23 Å", "energy_meV_per_magnetic_atom": 6.7}, {"order": "spins opposed in half of the Np–Np pairs at 3.77 Å, all at 3.88 Å and half at 5.23 Å", "energy_meV_per_magnetic_atom": 21}]}, "ground_state": {"method": "r²SCAN", "program": "dft", "energy_above_hull_meV_per_atom": 0}, "notes_on_the_results": {"notes": ["By their coarse meshes of k-points, the list's energies can be several meV off.", "The runs in the list of orders had another structure, spin state or filling of the orbitals than the ground state, so their energies don't measure the coupling of its spins.", "The magnetic order is undecided, since the lowest states are too close to rank with confidence. One of them has opposed spins and no net moment, and the values are for another.", "This is the lowest state found from 19 collinear starts. The list's distances and energies, per Np, are from rougher runs with fewer k-points, on one structure close to the final one. With the two compared states relaxed and with the full k-points, the best other state lies 2.7 meV per Np higher. The list leaves out further states, from +29 up.", "Parallel spins gain 262 meV per Np on leaving the crystal's symmetry, under which the electrons share a degenerate level's orbitals equally. That comes from filling some of those orbitals rather than others, together with the distortion, and mostly from the filling if the atoms hardly move.", "Spin–orbit coupling, which the search of orders leaves out, splits an f shell's levels by itself, so the real crystal may gain nothing by distorting.", "A distortion to a lower symmetry strains the crystal by up to 0.3% and shifts atoms by up to 0.02 Å, which is averaged out in the structure that is given.", "The minority spin has a gap of 0.95 eV, with the Fermi level within 0.05 eV of its lower edge. r²SCAN puts the filled 5f levels of neptunium too high and the empty ones too low, which can close a gap, and then makes its magnetic order and spin polarisation unreliable."]}}